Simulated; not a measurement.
{"material": "Pnma CaSc₂O₄(001) on Ia-3 AgSbF₆(100)", "family": "junctions of semiconductors and insulators", "design": {"substrate": "AgSbF6", "film": "CaSc2O4", "fit": 1}, "method": "One abrupt interface between two stoichiometric slabs in vacuum, at 0 K, with the film strained to the substrate. Indices are on the axes of each space group's standard setting. Each crystal was relaxed beforehand in r²SCAN+rVV10 in VASP. The learned potential PET-MAD ranked its faces and endings, and with D3 chose the arrangement, and but for magnetic metals and some other magnets set the film's thinning and inner displacements and each slab's far face, which DFT holds as they are. r²SCAN+rVV10 in our DFT code (PAW, 480 eV, dipole correction) relaxed up to 6 Å on each side of the interface, and the same atoms of each slab alone, for up to three pairs of endings. The values are those of the pair with the highest work of separation less the cost of its two cuts, which is the potential's less what the bare slabs gain in DFT. Band edges are those of the unstrained bulk crystals in HSE06, plus any spin–orbit shift from r²SCAN in VASP, lined up by the atoms' potentials in each slab's middle, and followed to the interface along any field there.", "check_against_measurements": {"summary": "The valence offsets were compared with published measurements on 103 pairs, whatever face was measured, and the conduction offsets on 40, many of them derived from measured gaps. They were 0.91 and 0.93 eV off (root mean square). Half of the valence offsets were within 0.38 eV, but 19 missed by over 1 eV, and the worst by 3.9 eV. Sorted afterwards, those with a face that is said to be made neutral by a partly filled plane, or with a warning of a field, did no better than predicting no change, and those with a gap of over 6 eV were about 1.2 eV off. The work and the dipole are unchecked. About a fifth of the library was added after this comparison: most of its magnets, ordered alloys and semimetals, every crystal of over 24 atoms, and those with Pr, Nd or a noble gas.", "properties": {"valence offset": {"bar": "missed, with a mean error in a change of 0.92 eV, against a bar of 0.35 and 1.76 for predicting no change", "least_change_taken_as_resolved": "0.95 eV"}, "conduction offset": {"bar": "missed, with a mean error in a change of 0.70 eV, against a bar of 0.35 and 1.42 for predicting no change", "least_change_taken_as_resolved": "0.95 eV"}}}, "warnings": ["Only those faces of AgSbF₆ that have small cells were tried, so it may have one of lower energy.", "Only those faces of CaSc₂O₄ that have small cells were tried, so it may have one of lower energy.", "Nothing tests how far the two crystals would react in time, or whether this interface could be grown. Other faces, endings or oxygen contents can give very different values."], "caution": "Some of these results are doubtful; see the notes after them.", "substrate": {"formula": "AgSbF6", "space_group": "Ia-3", "lattice_lengths_A": [9.587, 9.587, 9.587], "face": "(100)", "cells_in_the_ending": 1, "outer_planes_before_relaxing": "Ag₂, F₄ at 1.0 Å, F₄ at 1.3 Å, F₄ at 1.8 Å (the cut goes through a plane of Ag₄, and leaves it partly filled, with Ag₂)", "on_the_relaxed_bare_face": "each element's outermost atom lies at a depth of 0.0 Å for Ag, 0.0 Å for F and 1.4 Å for Sb", "hse06_gap_eV": 3.34, "r2scan_rvv10_gap_without_spin_orbit_coupling_eV": 2.0, "spin_orbit_coupling_included": true, "bare_ionisation_energy_eV": 8.32, "bare_electron_affinity_eV": 4.98}, "film": {"formula": "CaSc2O4", "space_group": "Pnma", "lattice_lengths_A": [9.422, 3.139, 11.103], "face": "(001)", "cells_in_the_ending": 1, "outer_planes_before_relaxing": "O, CaO at 0.6 Å, Sc₂ at 1.2 Å, O at 1.6 Å", "on_the_relaxed_bare_face": "each element's outermost atom lies at a depth of 0.0 Å for O, 0.8 Å for Ca and 0.9 Å for Sc", "note": "The lattice lengths are the unstrained crystal's, and the bare levels the strained film's.", "hse06_gap_eV": 5.2, "r2scan_rvv10_gap_without_spin_orbit_coupling_eV": 3.99, "spin_orbit_coupling_included": false, "bare_ionisation_energy_eV": 6.65, "bare_electron_affinity_eV": 1.46}, "fit": "3 cells of CaSc₂O₄(001) on 1 of AgSbF₆(100), with [100] along [001], in 91.9 Å² and 296 atoms; the film is strained by +1.8% and +1.8% in the plane and −1.0% along its normal", "values": {"valence_offset_eV": 2.21, "conduction_offset_eV": 4.07, "work_of_separation_J_per_m2": 0.85, "shortest_distance_across_A": 2.09, "interface_dipole_eV": 0.55, "alignment": "staggered (type II), with the lower conduction edge in AgSbF₆ and the higher valence edge in CaSc₂O₄"}, "standard_errors": {}, "definitions": {"valence_offset_eV": "The film's valence edge less the substrate's.", "conduction_offset_eV": "The film's conduction edge less the substrate's.", "work_of_separation_J_per_m2": "The energy to part the interface into two relaxed slabs, with the film still strained.", "shortest_distance_across_A": "The shortest distance between an atom of the substrate and one of the film.", "interface_dipole_eV": "How far joining raises the film's levels against the substrate's, from where a common vacuum level puts them."}, "search": ["the learned potential PET-MAD, with D3's dispersion, relaxed 32 placings, and has a work of separation of 1.17 J/m² for this one", "AgSbF₆ ends, before relaxing and in one cell of its face, in Ag₂, F₄ at 1.0 Å, F₄ at 1.3 Å, F₄ at 1.8 Å (the cut goes through a plane of Ag₄, and leaves it partly filled, with Ag₂)", "CaSc₂O₄ ends, before relaxing and in one cell of its face, in O, CaO at 0.6 Å, Sc₂ at 1.2 Å, O at 1.6 Å"], "other_endings": [], "bonding": "shortest distance across 2.09 Å (O–Ag, the film's atom first); contacts within 1.17 times their covalent radii and 0.7 Å of both atoms' shortest: O–Ag 2.2 per nm² at 2.09–2.14 Å, Ca–F 3.3 per nm² at 2.39–2.60 Å, Sc–F 2.2 per nm² at 2.51–2.58 Å", "structure": {"cell_A": [[9.587, 0.0, 0.0], [0.0, 9.587, 0.0], [0.0, 0.0, 53.76]], "symbols": "Ag Ag F F F F F F F F F F F F Sb Sb Sb Sb F F F F F F F F F F F F Ag Ag Ag Ag F F F F F F F F F F F F Sb Sb Sb Sb F F F F F F F F F F F F Ag Ag Ag Ag F F F F F F F F F F F F Sb Sb Sb Sb F F F F F F F F F F F F Ag Ag Ag Ag F F F F F F F F F F F F Sb Sb Sb Sb F F F F F F F F F F F F Ag Ag O O Ca Sc Sc O O O O Sc Sc Ca O O O O Ca Sc Sc O O O O Sc Sc Ca O O O O Ca Sc Sc O O O O Sc Sc Ca O O O O Ca Sc Sc O O O O Sc Sc Ca O O O O Ca Sc Sc O O O O Sc Sc Ca O O O O Ca Sc Sc O O O O Sc Sc Ca O O O O Ca Sc Sc O O O O Sc Sc Ca O O O O Ca Sc Sc O O O O Sc Sc Ca O O O O Ca Sc Sc O O O O Sc Sc Ca O O O O Ca Sc Sc O O O O Sc Sc Ca O O O O Ca Sc Sc O O O O Sc Sc Ca O O O O Ca Sc Sc O O O O Sc Sc Ca O O", "substrate_atoms": 128, "positions_from_the_learned_potential_A": [[7.29, 6.81, 7.01], [7.08, 2.76, 6.98], [8.57, 4.52, 6.95], [3.6, 0.52, 7.02], [5.8, 5.05, 6.93], [1.2, 9.05, 7.03], [0.63, 6.43, 7.43], [9.16, 1.59, 7.25], [5.22, 7.99, 7.23], [4.16, 3.14, 7.43], [1.48, 3.79, 7.76], [3.31, 5.79, 7.76], [8.22, 8.74, 7.66], [6.16, 0.84, 7.65], [0.16, 4.93, 8.44], [4.63, 4.65, 8.44], [0.11, 0.15, 8.37], [4.69, 9.43, 8.37], [8.26, 5.94, 9.14], [6.13, 3.64, 9.12], [1.5, 1.18, 9.14], [3.3, 8.4, 9.14], [9.0, 3.46, 9.41], [0.47, 8.28, 9.55], [4.33, 1.3, 9.55], [5.38, 6.12, 9.4], [1.2, 5.43, 9.95], [5.91, 8.8, 9.71], [3.61, 4.16, 9.96], [8.48, 0.79, 9.71], [2.61, 2.21, 11.0], [2.18, 7.37, 11.0], [7.02, 7.06, 10.95], [7.35, 2.51, 10.95], [3.7, 9.0, 11.85], [8.49, 5.38, 11.85], [1.09, 0.59, 11.85], [5.89, 4.21, 11.85], [5.38, 1.44, 12.2], [4.21, 6.24, 12.2], [0.59, 3.35, 12.2], [9.0, 8.15, 12.2], [6.24, 8.49, 12.71], [8.15, 1.09, 12.71], [3.35, 3.7, 12.71], [1.44, 5.89, 12.71], [4.79, 0.0, 13.3], [0.0, 0.0, 13.3], [4.79, 4.79, 13.3], [0.0, 4.79, 13.3], [3.35, 1.09, 13.88], [1.44, 8.49, 13.88], [6.24, 5.89, 13.88], [8.15, 3.7, 13.88], [4.21, 8.15, 14.39], [5.38, 3.35, 14.39], [9.0, 6.24, 14.39], [0.59, 1.44, 14.39], [5.89, 0.59, 14.74], [1.09, 4.21, 14.74], [8.49, 9.0, 14.74], [3.7, 5.38, 14.74], [7.19, 7.19, 15.69], [7.19, 2.4, 15.69], [2.4, 2.4, 15.69], [2.4, 7.19, 15.69], [8.49, 4.21, 16.65], [3.7, 0.59, 16.65], [5.89, 5.38, 16.65], [1.09, 9.0, 16.65], [0.59, 6.24, 17.0], [9.0, 1.44, 17.0], [5.38, 8.15, 17.0], [4.21, 3.35, 17.0], [1.44, 3.7, 17.5], [3.35, 5.89, 17.5], [8.15, 8.49, 17.5], [6.24, 1.09, 17.5], [0.0, 4.79, 18.09], [4.79, 4.79, 18.09], [0.0, 0.0, 18.09], [4.79, 0.0, 18.09], [8.15, 5.89, 18.68], [6.24, 3.7, 18.68], [1.44, 1.09, 18.68], [3.35, 8.49, 18.68], [9.0, 3.35, 19.18], [0.59, 8.15, 19.18], [4.21, 1.44, 19.18], [5.38, 6.24, 19.18], [1.09, 5.38, 19.53], [5.89, 9.0, 19.53], [3.7, 4.21, 19.53], [8.49, 0.59, 19.53], [2.08, 2.65, 20.33], [2.8, 6.81, 20.27], [7.53, 7.45, 20.32], [6.87, 2.15, 20.23], [3.77, 8.11, 22.06], [7.71, 5.94, 22.32], [0.84, 1.09, 21.64], [6.49, 3.7, 22.16], [5.22, 0.93, 21.58], [4.93, 5.8, 21.62], [9.38, 3.88, 22.04], [8.94, 8.49, 22.07], [6.42, 8.32, 22.48], [7.74, 1.29, 22.29], [3.87, 3.24, 22.05], [0.77, 6.32, 22.43], [4.91, 9.32, 23.0], [9.27, 0.49, 23.05], [4.98, 4.49, 22.97], [9.1, 5.19, 23.36], [3.32, 0.69, 23.3], [1.13, 9.21, 23.89], [5.8, 5.67, 24.27], [8.02, 4.09, 24.52], [4.82, 8.19, 24.58], [5.2, 3.22, 24.39], [8.76, 6.61, 24.65], [0.11, 2.09, 23.97], [5.82, 0.83, 24.28], [0.99, 4.61, 24.38], [8.26, 0.02, 24.63], [3.34, 5.16, 23.6], [2.43, 2.54, 24.3], [2.17, 7.19, 24.19], [8.01, 0.36, 46.83], [5.1, 8.35, 46.18], [0.55, 0.36, 46.07], [3.95, 0.36, 45.8], [7.21, 8.35, 45.93], [2.34, 8.35, 45.73], [9.14, 8.35, 44.77], [6.73, 0.36, 44.3], [3.78, 0.36, 43.82], [8.57, 0.36, 43.41], [2.36, 8.35, 43.42], [5.54, 8.35, 43.06], [1.11, 0.36, 42.78], [8.11, 8.35, 42.21], [3.25, 8.35, 41.55], [5.83, 0.37, 41.05], [0.67, 8.35, 40.84], [7.15, 8.37, 40.41], [3.78, 0.36, 40.35], [8.57, 0.36, 40.01], [1.85, 0.38, 39.45], [4.19, 8.35, 38.89], [7.06, 8.36, 38.33], [2.26, 8.36, 37.99], [8.48, 0.36, 37.93], [5.37, 0.38, 37.5], [0.21, 8.35, 37.29], [2.79, 0.37, 36.79], [7.59, 0.37, 36.05], [5.01, 8.35, 35.56], [0.58, 0.38, 35.34], [3.69, 0.36, 34.91], [7.05, 8.36, 34.86], [2.26, 8.37, 34.51], [8.98, 8.35, 33.95], [6.64, 0.37, 33.4], [3.78, 0.36, 32.84], [8.58, 0.36, 32.49], [2.35, 8.36, 32.43], [5.46, 8.35, 32.0], [1.03, 0.37, 31.79], [8.04, 8.35, 31.3], [3.36, 8.35, 30.67], [5.88, 0.36, 30.12], [0.63, 8.35, 29.78], [7.1, 8.35, 29.37], [3.82, 0.36, 29.48], [8.49, 0.36, 28.99], [1.92, 0.37, 28.66], [4.3, 8.35, 28.05], [7.05, 8.33, 27.16], [2.33, 8.4, 27.09], [8.62, 0.35, 26.96], [5.25, 0.36, 26.6], [0.26, 8.35, 26.87], [3.03, 0.4, 26.1], [8.01, 3.56, 46.83], [5.1, 1.96, 46.18], [0.55, 3.56, 46.07], [3.95, 3.56, 45.8], [7.21, 1.96, 45.93], [2.34, 1.96, 45.73], [9.14, 1.96, 44.77], [6.73, 3.56, 44.3], [3.78, 3.56, 43.82], [8.57, 3.56, 43.41], [2.36, 1.96, 43.42], [5.54, 1.96, 43.06], [1.11, 3.56, 42.78], [8.11, 1.96, 42.21], [3.25, 1.96, 41.55], [5.83, 3.57, 41.05], [0.67, 1.96, 40.84], [7.15, 1.98, 40.41], [3.78, 3.56, 40.35], [8.57, 3.56, 40.01], [1.85, 3.57, 39.45], [4.19, 1.96, 38.89], [7.06, 1.97, 38.33], [2.26, 1.97, 37.99], [8.48, 3.56, 37.93], [5.37, 3.57, 37.5], [0.21, 1.96, 37.29], [2.79, 3.57, 36.79], [7.59, 3.57, 36.05], [5.01, 1.96, 35.56], [0.58, 3.57, 35.34], [3.69, 3.56, 34.91], [7.05, 1.97, 34.86], [2.26, 1.97, 34.51], [8.98, 1.96, 33.95], [6.64, 3.57, 33.4], [3.78, 3.56, 32.84], [8.58, 3.56, 32.49], [2.35, 1.97, 32.43], [5.46, 1.96, 32.0], [1.03, 3.57, 31.79], [8.04, 1.96, 31.3], [3.36, 1.96, 30.68], [5.87, 3.56, 30.11], [0.61, 1.96, 29.8], [7.09, 1.96, 29.37], [3.8, 3.56, 29.48], [8.49, 3.54, 29.01], [1.92, 3.55, 28.67], [4.32, 1.96, 28.09], [7.05, 1.97, 27.16], [2.32, 1.94, 27.15], [8.6, 3.56, 27.0], [5.28, 3.56, 26.7], [0.24, 1.96, 26.83], [3.04, 3.55, 26.13], [8.01, 6.75, 46.83], [5.1, 5.16, 46.18], [0.55, 6.75, 46.07], [3.95, 6.75, 45.8], [7.21, 5.16, 45.93], [2.34, 5.16, 45.73], [9.14, 5.16, 44.77], [6.73, 6.76, 44.3], [3.78, 6.75, 43.82], [8.57, 6.76, 43.41], [2.36, 5.16, 43.42], [5.54, 5.16, 43.06], [1.11, 6.76, 42.78], [8.11, 5.16, 42.21], [3.25, 5.16, 41.55], [5.83, 6.77, 41.05], [0.67, 5.15, 40.84], [7.15, 5.17, 40.41], [3.78, 6.75, 40.35], [8.57, 6.75, 40.01], [1.85, 6.77, 39.45], [4.19, 5.16, 38.89], [7.06, 5.17, 38.33], [2.26, 5.17, 37.99], [8.48, 6.75, 37.93], [5.37, 6.77, 37.5], [0.21, 5.16, 37.29], [2.79, 6.76, 36.79], [7.59, 6.76, 36.05], [5.01, 5.16, 35.56], [0.58, 6.77, 35.34], [3.69, 6.75, 34.91], [7.05, 5.17, 34.86], [2.26, 5.17, 34.51], [8.98, 5.16, 33.95], [6.64, 6.77, 33.4], [3.78, 6.75, 32.84], [8.58, 6.75, 32.49], [2.35, 5.17, 32.43], [5.46, 5.15, 32.0], [1.03, 6.77, 31.79], [8.04, 5.16, 31.3], [3.36, 5.16, 30.67], [5.87, 6.76, 30.11], [0.63, 5.16, 29.77], [7.1, 5.17, 29.38], [3.8, 6.76, 29.45], [8.5, 6.77, 29.02], [1.93, 6.76, 28.65], [4.28, 5.17, 28.05], [7.04, 5.17, 27.21], [2.3, 5.15, 27.09], [8.62, 6.76, 27.0], [5.26, 6.75, 26.56], [0.24, 5.15, 26.96], [3.01, 6.75, 26.1]], "relaxed_positions_A": [[7.29, 6.81, 7.01], [7.08, 2.76, 6.98], [8.57, 4.52, 6.95], [3.6, 0.52, 7.02], [5.8, 5.05, 6.93], [1.2, 9.05, 7.03], [0.63, 6.43, 7.43], [9.16, 1.59, 7.25], [5.22, 7.99, 7.23], [4.16, 3.14, 7.43], [1.48, 3.79, 7.76], [3.31, 5.79, 7.76], [8.22, 8.74, 7.66], [6.16, 0.84, 7.65], [0.16, 4.93, 8.44], [4.63, 4.65, 8.44], [0.11, 0.15, 8.37], [4.69, 9.43, 8.37], [8.26, 5.94, 9.14], [6.13, 3.64, 9.12], [1.5, 1.18, 9.14], [3.3, 8.4, 9.14], [9.0, 3.46, 9.41], [0.47, 8.28, 9.55], [4.33, 1.3, 9.55], [5.38, 6.12, 9.4], [1.2, 5.43, 9.95], [5.91, 8.8, 9.71], [3.61, 4.16, 9.96], [8.48, 0.79, 9.71], [2.61, 2.21, 11.0], [2.18, 7.37, 11.0], [7.02, 7.06, 10.95], [7.35, 2.51, 10.95], [3.7, 9.0, 11.85], [8.49, 5.38, 11.85], [1.09, 0.59, 11.85], [5.89, 4.21, 11.85], [5.38, 1.44, 12.2], [4.21, 6.24, 12.2], [0.59, 3.35, 12.2], [9.0, 8.15, 12.2], [6.24, 8.49, 12.71], [8.15, 1.09, 12.71], [3.35, 3.7, 12.71], [1.44, 5.89, 12.71], [4.79, 0.0, 13.3], [0.0, 0.0, 13.3], [4.79, 4.79, 13.3], [0.0, 4.79, 13.3], [3.35, 1.09, 13.88], [1.44, 8.49, 13.88], [6.24, 5.89, 13.88], [8.15, 3.7, 13.88], [4.21, 8.15, 14.39], [5.38, 3.35, 14.39], [9.0, 6.24, 14.39], [0.59, 1.44, 14.39], [5.89, 0.59, 14.74], [1.09, 4.21, 14.74], [8.49, 9.0, 14.74], [3.7, 5.38, 14.74], [7.19, 7.19, 15.69], [7.19, 2.4, 15.69], [2.4, 2.4, 15.69], [2.4, 7.19, 15.69], [8.49, 4.21, 16.65], [3.7, 0.59, 16.65], [5.89, 5.38, 16.65], [1.09, 9.0, 16.65], [0.59, 6.24, 17.0], [9.0, 1.44, 17.0], [5.38, 8.15, 17.0], [4.21, 3.35, 17.0], [1.44, 3.7, 17.5], [3.35, 5.89, 17.5], [8.15, 8.49, 17.5], [6.24, 1.09, 17.5], [0.0, 4.79, 18.09], [4.79, 4.79, 18.09], [0.0, 0.0, 18.09], [4.79, 0.0, 18.09], [8.15, 5.89, 18.68], [6.24, 3.7, 18.68], [1.44, 1.09, 18.68], [3.35, 8.49, 18.68], [9.0, 3.35, 19.18], [0.59, 8.15, 19.18], [4.21, 1.44, 19.18], [5.38, 6.24, 19.18], [1.09, 5.38, 19.53], [5.89, 9.0, 19.53], [3.7, 4.21, 19.53], [8.49, 0.59, 19.53], [2.02, 2.74, 20.53], [2.74, 6.79, 20.44], [7.42, 7.42, 20.41], [6.85, 2.15, 20.28], [3.84, 8.11, 22.01], [7.84, 5.88, 22.17], [0.79, 1.04, 21.57], [6.48, 3.71, 22.13], [5.28, 0.88, 21.61], [4.98, 5.78, 21.56], [9.52, 3.86, 21.93], [8.91, 8.5, 22.01], [6.43, 8.32, 22.57], [7.76, 1.32, 22.3], [3.9, 3.27, 22.07], [0.88, 6.3, 22.33], [4.9, 9.31, 23.05], [9.27, 0.47, 23.03], [5.02, 4.54, 22.98], [9.21, 5.17, 23.27], [3.29, 0.69, 23.15], [1.15, 9.14, 23.76], [5.9, 5.76, 24.15], [8.07, 4.09, 24.33], [4.74, 8.18, 24.58], [5.25, 3.32, 24.43], [8.87, 6.6, 24.5], [0.19, 2.05, 23.92], [5.75, 0.86, 24.31], [1.08, 4.54, 24.26], [8.27, -0.02, 24.58], [3.4, 5.27, 23.57], [2.55, 2.41, 24.42], [2.08, 7.18, 24.35], [8.01, 0.36, 46.9], [5.1, 8.35, 46.25], [0.55, 0.36, 46.14], [3.95, 0.36, 45.87], [7.21, 8.35, 46.0], [2.34, 8.35, 45.8], [9.14, 8.35, 44.84], [6.73, 0.36, 44.37], [3.78, 0.36, 43.89], [8.57, 0.36, 43.48], [2.36, 8.35, 43.49], [5.54, 8.35, 43.13], [1.11, 0.36, 42.85], [8.1, 8.35, 42.28], [3.25, 8.35, 41.62], [5.83, 0.37, 41.13], [0.66, 8.34, 40.91], [7.15, 8.36, 40.48], [3.78, 0.36, 40.42], [8.57, 0.36, 40.08], [1.85, 0.37, 39.52], [4.19, 8.35, 38.97], [7.06, 8.36, 38.41], [2.26, 8.36, 38.06], [8.48, 0.36, 38.0], [5.37, 0.37, 37.57], [0.21, 8.35, 37.36], [2.79, 0.37, 36.87], [7.59, 0.37, 36.12], [5.01, 8.35, 35.63], [0.58, 0.37, 35.41], [3.69, 0.36, 34.98], [7.05, 8.36, 34.93], [2.26, 8.36, 34.58], [8.98, 8.35, 34.02], [6.64, 0.37, 33.47], [3.78, 0.36, 32.91], [8.58, 0.36, 32.56], [2.35, 8.36, 32.5], [5.46, 8.34, 32.07], [1.03, 0.37, 31.86], [8.04, 8.35, 31.37], [3.34, 8.35, 30.7], [5.88, 0.35, 30.14], [0.66, 8.34, 29.89], [7.13, 8.35, 29.47], [3.82, 0.36, 29.54], [8.53, 0.35, 29.06], [1.92, 0.36, 28.68], [4.29, 8.36, 28.09], [7.07, 8.33, 27.21], [2.32, 8.4, 27.14], [8.62, 0.35, 27.04], [5.26, 0.36, 26.71], [0.27, 8.35, 26.82], [3.03, 0.41, 26.09], [8.01, 3.55, 46.9], [5.1, 1.96, 46.25], [0.55, 3.55, 46.14], [3.95, 3.55, 45.87], [7.21, 1.95, 46.0], [2.34, 1.96, 45.8], [9.14, 1.96, 44.84], [6.73, 3.56, 44.37], [3.78, 3.55, 43.89], [8.57, 3.55, 43.48], [2.36, 1.96, 43.49], [5.54, 1.96, 43.13], [1.11, 3.55, 42.85], [8.1, 1.96, 42.28], [3.25, 1.96, 41.62], [5.83, 3.56, 41.13], [0.66, 1.95, 40.91], [7.15, 1.97, 40.48], [3.78, 3.55, 40.42], [8.57, 3.55, 40.08], [1.85, 3.57, 39.52], [4.19, 1.95, 38.97], [7.06, 1.97, 38.41], [2.26, 1.97, 38.06], [8.48, 3.55, 38.0], [5.37, 3.57, 37.57], [0.21, 1.96, 37.36], [2.79, 3.56, 36.87], [7.59, 3.56, 36.12], [5.01, 1.96, 35.63], [0.58, 3.57, 35.41], [3.69, 3.55, 34.98], [7.05, 1.97, 34.93], [2.26, 1.97, 34.58], [8.98, 1.95, 34.02], [6.64, 3.57, 33.47], [3.78, 3.55, 32.91], [8.58, 3.55, 32.56], [2.35, 1.97, 32.5], [5.46, 1.95, 32.07], [1.03, 3.56, 31.86], [8.04, 1.96, 31.37], [3.35, 1.95, 30.71], [5.88, 3.56, 30.13], [0.64, 1.96, 29.92], [7.12, 1.95, 29.47], [3.79, 3.56, 29.55], [8.53, 3.55, 29.08], [1.91, 3.55, 28.69], [4.3, 1.95, 28.14], [7.06, 1.96, 27.22], [2.3, 1.94, 27.22], [8.62, 3.55, 27.08], [5.29, 3.55, 26.8], [0.25, 1.95, 26.82], [3.06, 3.56, 26.17], [8.01, 6.75, 46.9], [5.1, 5.15, 46.25], [0.55, 6.75, 46.14], [3.95, 6.75, 45.87], [7.21, 5.15, 46.0], [2.34, 5.15, 45.8], [9.14, 5.15, 44.84], [6.73, 6.75, 44.37], [3.78, 6.75, 43.89], [8.57, 6.75, 43.48], [2.36, 5.15, 43.49], [5.54, 5.15, 43.13], [1.11, 6.75, 42.85], [8.1, 5.15, 42.28], [3.25, 5.15, 41.62], [5.83, 6.76, 41.13], [0.66, 5.15, 40.91], [7.15, 5.17, 40.48], [3.78, 6.75, 40.42], [8.57, 6.75, 40.08], [1.85, 6.76, 39.52], [4.19, 5.15, 38.97], [7.06, 5.16, 38.41], [2.26, 5.16, 38.06], [8.48, 6.75, 38.0], [5.37, 6.76, 37.57], [0.21, 5.15, 37.36], [2.79, 6.76, 36.87], [7.59, 6.76, 36.12], [5.01, 5.15, 35.63], [0.58, 6.76, 35.41], [3.69, 6.75, 34.98], [7.05, 5.16, 34.93], [2.26, 5.16, 34.58], [8.98, 5.15, 34.02], [6.64, 6.76, 33.47], [3.78, 6.75, 32.91], [8.58, 6.75, 32.56], [2.35, 5.16, 32.5], [5.46, 5.15, 32.07], [1.03, 6.76, 31.86], [8.04, 5.15, 31.37], [3.34, 5.16, 30.71], [5.88, 6.75, 30.13], [0.66, 5.16, 29.89], [7.13, 5.16, 29.47], [3.8, 6.75, 29.51], [8.54, 6.76, 29.07], [1.92, 6.76, 28.67], [4.28, 5.16, 28.11], [7.06, 5.16, 27.24], [2.29, 5.14, 27.16], [8.64, 6.75, 27.07], [5.29, 6.75, 26.68], [0.25, 5.14, 26.88], [3.05, 6.74, 26.15]], "largest_force_eV_per_A": 0.045}, "notes_on_the_results": {"warnings": ["AgSbF₆'s bare levels, and so the dipole, are those of its partly filled plane, and may be far from a real surface's. So may the line-up, where the crystals hardly bond.", "AgSbF₆ relaxed to a volume 6% under that of the measured structure from which it started."]}, "run_times": ["structure search with the learned potential PET-MAD and D3 (296 atoms): 1,065 s on 16 vCPUs (AMD EPYC).", "r²SCAN+rVV10 potentials and edges of a bulk crystal in our DFT code, 2 runs (28 to 32 atoms): 9 to 17 s each on 16 vCPUs (AMD EPYC, Intel Xeon).", "HSE06 band edges of a bulk crystal in our DFT code, 2 runs (28 to 32 atoms): 10 to 17 s each on 60 vCPUs (AMD EPYC).", "r²SCAN+rVV10 relaxation of a slab in our DFT code, 3 runs (128 to 296 atoms): 115 to 1,895 s each on 16 vCPUs (AMD EPYC).", "r²SCAN+rVV10 single point of a slab in our DFT code, 3 runs (128 to 296 atoms): 42 to 333 s each on 16 vCPUs (AMD EPYC)."]}